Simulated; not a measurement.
{"formula": "LiNd4AuO8", "space_group": "Cmmm", "property": "band gap", "method": {"name": "HSE06, without phonons or spin–orbit coupling, but for the values that name the coupling", "program": "our DFT code", "known_error": "In our one test on a compound with trivalent Cu, Ag or Au, the mixed-valent AgO, HSE06's gap was a few tenths of an eV narrower than the measured one, though it often overstates other metals' gaps between d levels."}, "notes": ["If this gap lies between the filled and the empty d levels of Au, excitations within that shell can absorb light far below it.", "Real 4f levels can lie within the gap, and absorb light below it.", "Coordinates of k are in the reciprocal axes of the conventional cell.", "The remaining notes are on the crystal's structure and ground state.", "Nd is calculated as trivalent, with its 4f electrons held in the core, so their moment and levels are left out. Its PAW file is pslibrary's, regenerated with an added f projector that was set by agreement with VASP.", "The ground state's values with spin–orbit coupling are our DFT code's without it, plus the changes that VASP finds in r²SCAN, since our DFT code can't add it with our PAW files that hold 4f electrons in the core."], "caution": "Some of these results are doubtful; see the notes after them.", "structure": {"cell": {"a": 5.677, "b": 12.179, "c": 5.677}, "sites": [["Li", "2a", 0, 0, 0], ["Nd", "4i", 0, 0.3503, 0], ["Nd", "4j", 0, 0.1502, 0.5], ["Au", "2c", 0.5, 0, 0.5], ["O", "8m", 0.25, 0.25, 0.2494], ["O", "8o", 0.2504, 0, 0.2506]], "relaxed_in": "r²SCAN", "starting_structure": "a calculated one, made by putting other elements into a structure from the Materials Project or the Crystallography Open Database and relaxing it with the learned potential PET-OMat"}, "values": {"band_gap_eV": 3.46, "gap_type": "direct", "valence_top_at": "zone-boundary point k = (0.5, 0.5, 0.5)", "conduction_bottom_at": "zone-boundary point k = (0.5, 0.5, 0.5)", "least_direct_gap_eV": 3.46, "band_gap_with_spin_orbit_eV": 3.46, "least_direct_gap_with_spin_orbit_eV": 3.46}, "ground_state": {"method": "r²SCAN", "program": "our DFT code", "energy_above_hull_meV_per_atom": 0, "band_gap_eV": 2.18, "band_gap_with_spin_orbit_eV": 2.18, "magnetic_order_without_4f_moments": "none"}, "notes_on_the_results": {"notes": ["Spin–orbit coupling doesn't change the gap in VASP's r²SCAN on this structure, and so is taken not to change HSE06's. That is only an estimate. The least direct gap with it is estimated in the same way. The coupling can't be added in our DFT code, since our PAW files with 4f electrons in the core are only scalar-relativistic.", "In hindsight, the test on AgO probably shows no error of HSE06's."]}, "run_times": {"this_property": ["Our DFT code, HSE06 single point with band energies (14 atoms, 48 k-points, bands at 2 k-points): 2.0 min on 16 vCPUs (Intel Xeon)."]}}